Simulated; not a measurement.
{"formula": "Ti5Sn3P", "space_group": "P6_3/mcm", "property": "relaxed structure and formation energy", "method": {"name": "r²SCAN", "program": "dft", "known_error": "On alloys and other crystals with few anions or none in our tests, it missed measured formation enthalpies by 0.05 eV per atom and volumes by 1.5% on average. Its competing phases and elements may have used any of our builds. Put on one zero, their energies agreed within 0.13 meV per atom in nine of ten, but about one magnetic run in fifty ended in another state."}, "notes": ["A learned potential took the relaxation's first steps, and DFT finished it. No distortion of lower symmetry was looked for, except any that an order of spins or orbitals brings, so the crystal may be unstable against one.", "The values with spin–orbit coupling rest on a further run, with no atom moved. All the others leave it out.", "The hull is built from a list of measured and predicted phases of these elements, in the same method. Most of those were relaxed by a learned potential and then loosely by DFT, which in a few left the potential's cell as it was.", "In our tests the cohesive energies of 22 transition metals missed by 0.4 eV per atom on average, and a compound carries its elements' errors in proportion.", "The states at the Fermi level are averaged over about 0.1 eV.", "A label such as Ti1 counts that element's sites, in the structure's order.", "Our list of phases has no other structure of this formula, so none was compared.", "r²SCAN puts grey tin, the reference for Sn, about 0.1 eV per atom too far below white tin, the metal (against the real difference in Mehl et al., arXiv:2010.07168). So a metal's formation energy can be about 0.1 eV too high for each Sn atom, as our fit to measured intermetallics also finds, with a wide scatter. That changes its energy above the hull only where elemental Sn is a competing phase."], "structure": {"cell": {"a": 8.157, "c": 5.553}, "sites": [["Ti", "4d", "1/3", "2/3", 0], ["Ti", "6g", 0.2486, 0, 0.25], ["Sn", "6g", 0.5997, 0, 0.25], ["P", "2b", 0, 0, 0]], "relaxed_in": "r²SCAN", "before_relaxation": {"source": "a guess, made by putting other elements into another crystal's structure, and relaxing or resizing it with learned potentials", "space_group": "P6_3/mcm", "cell": {"a": 8.155, "c": 5.582}, "sites": [["Ti", "4d", "1/3", "2/3", 0], ["Ti", "6g", 0.2493, 0, 0.25], ["Sn", "6g", 0.6002, 0, 0.25], ["P", "2b", 0, 0, 0]]}}, "values": {"formation_energy_eV_per_atom": -0.665, "energy_above_hull_meV_per_atom": 0, "cohesive_energy_eV_per_atom": 4.73, "band_gap_eV": 0.0, "states_at_fermi_level_per_eV_per_atom": 0.56, "unenhanced_sommerfeld_coefficient_mJ_per_K2_per_mol_of_atoms": 1.33, "density_g_per_cm3": 6.5, "volume_Å3_per_atom": 17.78, "magnetic_order": "none", "formation_energy_with_spin_orbit_eV_per_atom": -0.666, "band_gap_with_spin_orbit_eV": 0.0, "states_at_fermi_level_with_spin_orbit_per_eV_per_atom": 0.56, "dimensions_of_bonding": 3, "is_polar": false, "nearest_neighbours_Å": {"Ti–P": 2.46, "Ti–Ti": 2.78, "Ti–Sn": 2.85}, "neighbours": {"Ti1": "8 Ti (2 at 2.78 and 6 at 3.42 Å) and 6 Sn at 2.85 Å", "Ti2": "2 P at 2.46 Å (69° apart), 5 Sn (3 at 2.86 and 2 at 3.04 Å) and 10 Ti (4 at 3.42, 4 at 3.44 and 2 at 3.51 Å)", "Sn": "9 Ti (4 at 2.85, 3 at 2.86 and 2 at 3.04 Å) and 2 Sn at 3.22 Å", "P": "6 Ti at 2.46 Å and 2 P at 2.78 Å"}, "lowest_mixture_of_other_formulas": [{"formula": "Ti6Sn5", "space_group": "P6_3/mmc", "share_of_atoms": 0.573, "formation_energy_eV_per_atom": -0.397, "structure_is_from": "the Materials Project"}, {"formula": "Ti7P4", "space_group": "C2/m", "share_of_atoms": 0.306, "formation_energy_eV_per_atom": -1.225, "structure_is_from": "the Materials Project"}, {"formula": "Ti2Sn3", "space_group": "Cmce", "share_of_atoms": 0.121, "formation_energy_eV_per_atom": -0.303, "structure_is_from": "the Materials Project"}], "energy_above_that_mixture_meV_per_atom": -26}, "notes_on_the_results": {"notes": ["The formation energy is relative to ω-Ti (lower in r²SCAN than its usual form), grey Sn and black P (measured enthalpies usually start from red P or else from white P, which lies higher).", "The relaxed crystal is itself among the listed phases, one built by analogy with a form of Zr₅Sn₃P.", "No lower state came from starting with parallel or opposed spins."]}, "run_times": {"relaxation_and_ground_state": ["The learned potential PET-MAD, first guess at the structure, which DFT may not use (18 atoms): 12 s on 4 vCPUs (Intel Xeon).", "r²SCAN single point, 5 runs (18 atoms): from 15 s (175 k-points, light settings) to 24 s (324 k-points) on 4 vCPUs (AMD EPYC), summing to 93 s.", "r²SCAN single point, 8 runs (spin-polarised, light settings): from 7 s (18 atoms, 175 k-points) to 48 s (36 atoms, 126 k-points) on 16 vCPUs (AMD EPYC), summing to 2.6 min.", "r²SCAN relaxation (18 atoms, 175 k-points, 5 steps): 11 s on 16 vCPUs (AMD EPYC).", "r²SCAN single point with band energies (18 atoms, 175 k-points, bands at 78 k-points): 15 s on 16 vCPUs (AMD EPYC).", "r²SCAN single point with density of states (18 atoms, 96 k-points, 768-point k-mesh for the density of states): 11 s on 16 vCPUs (AMD EPYC).", "r²SCAN+SOC single point with density of states (18 atoms, 96 k-points, 768-point k-mesh for the density of states): 46 s on 16 vCPUs (AMD EPYC).", "Together these used 70 vCPU-minutes."]}}